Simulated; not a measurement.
{"material": "amorphous Nb₀.₉Si₀.₁O₂.₄₅ on GaN", "family": "amorphous insulators on GaN and silicon carbide", "design": {"channel": "GaN", "host": "Nb", "guest": "Si", "share": 0.1, "nitrogen": 0}, "what": "one periodic stack of amorphous Nb₀.₉Si₀.₁O₂.₄₅ and GaN(0001), with two interfaces", "formula": "Ga120Nb28H18N120O85Si3", "method": "Quenched from the melt with the learned potential PET-MAD, and partly relaxed in r²SCAN with the channel's inner planes held. The barriers use this stack's line-up, HSE06 edges for the channel, and dielectric-dependent PBE0 edges for the vibrating glass. The channel is two mirrored halves, whose backs are capped with hydrogen and face each other across a gap.", "check_against_measurements": {"summary": "Barriers for holes were compared with 18 photoemission values from three groups, mostly of simple oxides on GaN. A change of insulator within one group's values was 0.63 eV off, against 1.03 eV for predicting no change, but among the metal oxides alone it was hardly better than predicting no change. Barriers for electrons failed the same check (1.6 eV off, no better than no change), and oxynitrides, the interface's own dipole and the other properties are unchecked.", "properties": {"barrier for holes": {"bar": "missed, with an error in a change of 0.63 eV, where 0.5 was allowed and predicting no change gives 1.03", "least_change_taken_as_resolved": "0.65 eV"}}, "failed": {"barrier for electrons": "an error in a change of 1.63 eV, against a bar of 0.50 and 1.60 for predicting no change"}}, "known_limit": "Against 12 measured cases on GaN and SiC, ten of this method's conduction edges were within about 0.8 eV, as often high as low. MgO's was about 3 eV too low, and that of an oxide of Al and Ti 1.5 eV too high. So a change in the barrier for electrons between insulators was no better than predicting none.", "caveats": ["By our own rule, a cell is partly crystallised if its cations' strongest Bragg peak is over half a perfect crystal's. Glassy ones have 0.15 to 0.4 of it, and some lie between.", "The hybrid's gaps of these glasses can miss those of real films by about 2 eV either way. Silica's is 9.9 eV against a measured 8.9 (Afanas'ev and Stesmans, 2000), and MgO's barriers on GaN are 2.3 eV for holes and 0.1 for electrons, against a measured 1.2 and 2.8 (Supardan and colleagues, 2019)."], "quench_ps": 13.8, "partly_crystallised": false, "strongest_bragg_peak_of_the_cations": 0.248, "barriers_ev": {"electrons": 0.804, "holes": 1.261}, "r2scan_gap_at_one_k_point_ev": 2.023, "largest_force_left_ev_angstrom": 0.296, "structure_from_learned_potential": {"lattice_angstrom": [[9.567, 5.524, 0.0], [-9.567, 5.524, 0.0], [0.0, 0.0, 50.383]], "sites_fractional": [["Ga", 0.9997, 0.5017, 0.5561], ["Ga", 0.1669, 0.8319, 0.5558], ["Ga", 0.9983, 0.0006, 0.5577], ["Ga", 0.1664, 0.3379, 0.5572], ["Ga", 0.337, 0.6722, 0.5564], ["Ga", 0.3357, 0.1679, 0.5503], ["Ga", 0.5038, 0.5052, 0.5571], ["Ga", 0.6681, 0.8377, 0.5563], ["Ga", 0.5077, 0.0036, 0.5576], ["Ga", 0.6724, 0.3338, 0.5565], ["Ga", 0.8344, 0.6659, 0.5561], ["Ga", 0.8343, 0.17, 0.5562], ["N", 0.1684, 0.6665, 0.5436], ["N", 0.3376, 0.0015, 0.5443], ["N", 0.1676, 0.1687, 0.5449], ["N", 0.3346, 0.5013, 0.545], ["N", 0.5019, 0.837, 0.543], ["N", 0.5034, 0.3364, 0.5447], ["N", 0.6686, 0.6702, 0.5442], ["N", 0.836, 0.0032, 0.544], ["N", 0.6687, 0.1678, 0.5431], ["N", 0.8332, 0.5003, 0.5428], ["N", 0.0011, 0.8371, 0.5445], ["N", 0.0019, 0.3359, 0.5437], ["Ga", 0.1668, 0.6659, 0.5052], ["Ga", 0.3345, 0.9984, 0.5048], ["Ga", 0.1647, 0.1668, 0.505], ["Ga", 0.3334, 0.5004, 0.5057], ["Ga", 0.5004, 0.834, 0.5051], ["Ga", 0.5027, 0.3357, 0.5049], ["Ga", 0.6673, 0.6676, 0.5054], ["Ga", 0.8333, 0.0003, 0.5054], ["Ga", 0.6669, 0.1664, 0.5051], ["Ga", 0.8336, 0.5, 0.5049], ["Ga", 0.9997, 0.8338, 0.5055], ["Ga", 0.9998, 0.3338, 0.5052], ["N", 0.0, 0.5, 0.4926], ["N", 0.1667, 0.8333, 0.4926], ["N", 0.0, 0.0, 0.4926], ["N", 0.1667, 0.3333, 0.4926], ["N", 0.3333, 0.6667, 0.4926], ["N", 0.3333, 0.1667, 0.4926], ["N", 0.5, 0.5, 0.4926], ["N", 0.6667, 0.8333, 0.4926], ["N", 0.5, 0.0, 0.4926], ["N", 0.6667, 0.3333, 0.4926], ["N", 0.8333, 0.6667, 0.4926], ["N", 0.8333, 0.1667, 0.4926], ["Ga", 0.0, 0.5, 0.4538], ["Ga", 0.1667, 0.8333, 0.4538], ["Ga", 0.0, 0.0, 0.4538], ["Ga", 0.1667, 0.3333, 0.4538], ["Ga", 0.3333, 0.6667, 0.4538], ["Ga", 0.3333, 0.1667, 0.4538], ["Ga", 0.5, 0.5, 0.4538], ["Ga", 0.6667, 0.8333, 0.4538], ["Ga", 0.5, 0.0, 0.4538], ["Ga", 0.6667, 0.3333, 0.4538], ["Ga", 0.8333, 0.6667, 0.4538], ["Ga", 0.8333, 0.1667, 0.4538], ["N", 0.1667, 0.6667, 0.4411], ["N", 0.3333, 1.0, 0.4411], ["N", 0.1667, 0.1667, 0.4411], ["N", 0.3333, 0.5, 0.4411], ["N", 0.5, 0.8333, 0.4411], ["N", 0.5, 0.3333, 0.4411], ["N", 0.6667, 0.6667, 0.4411], ["N", 0.8333, 1.0, 0.4411], ["N", 0.6667, 0.1667, 0.4411], ["N", 0.8333, 0.5, 0.4411], ["N", 0.0, 0.8333, 0.4411], ["N", 1.0, 0.3333, 0.4411], ["Ga", 0.1667, 0.6667, 0.4022], ["Ga", 0.3333, 1.0, 0.4022], ["Ga", 0.1667, 0.1667, 0.4022], ["Ga", 0.3333, 0.5, 0.4022], ["Ga", 0.5, 0.8333, 0.4022], ["Ga", 0.5, 0.3333, 0.4022], ["Ga", 0.6667, 0.6667, 0.4022], ["Ga", 0.8333, 1.0, 0.4022], ["Ga", 0.6667, 0.1667, 0.4022], ["Ga", 0.8333, 0.5, 0.4022], ["Ga", 0.0, 0.8333, 0.4022], ["Ga", 1.0, 0.3333, 0.4022], ["N", 0.0, 0.5, 0.3895], ["N", 0.1667, 0.8333, 0.3895], ["N", 0.0, 0.0, 0.3895], ["N", 0.1667, 0.3333, 0.3895], ["N", 0.3333, 0.6667, 0.3895], ["N", 0.3333, 0.1667, 0.3895], ["N", 0.5, 0.5, 0.3895], ["N", 0.6667, 0.8333, 0.3895], ["N", 0.5, 0.0, 0.3895], ["N", 0.6667, 0.3333, 0.3895], ["N", 0.8333, 0.6667, 0.3895], ["N", 0.8333, 0.1667, 0.3895], ["Ga", 0.0, 0.5, 0.3507], ["Ga", 0.1667, 0.8333, 0.3507], ["Ga", 0.0, 0.0, 0.3507], ["Ga", 0.1667, 0.3333, 0.3507], ["Ga", 0.3333, 0.6667, 0.3507], ["Ga", 0.3333, 0.1667, 0.3507], ["Ga", 0.5, 0.5, 0.3507], ["Ga", 0.6667, 0.8333, 0.3507], ["Ga", 0.5, 0.0, 0.3507], ["Ga", 0.6667, 0.3333, 0.3507], ["Ga", 0.8333, 0.6667, 0.3507], ["Ga", 0.8333, 0.1667, 0.3507], ["N", 0.1667, 0.6667, 0.338], ["N", 0.3333, 1.0, 0.338], ["N", 0.1667, 0.1667, 0.338], ["N", 0.3333, 0.5, 0.338], ["N", 0.5, 0.8333, 0.338], ["N", 0.5, 0.3333, 0.338], ["N", 0.6667, 0.6667, 0.338], ["N", 0.8333, 1.0, 0.338], ["N", 0.6667, 0.1667, 0.338], ["N", 0.8333, 0.5, 0.338], ["N", 0.0, 0.8333, 0.338], ["N", 1.0, 0.3333, 0.338], ["H", 0.3333, 1.0, 0.3177], ["H", 0.1667, 0.1667, 0.3177], ["H", 0.3333, 0.5, 0.3177], ["H", 0.5, 0.8333, 0.3177], ["H", 0.6667, 0.6667, 0.3177], ["H", 0.6667, 0.1667, 0.3177], ["H", 0.8333, 0.5, 0.3177], ["H", 0.0, 0.8333, 0.3177], ["H", 1.0, 0.3333, 0.3177], ["Ga", 0.0012, 0.4985, 0.0003], ["Ga", 0.1651, 0.834, 0.9982], ["Ga", 0.9975, 0.0012, 0.9996], ["Ga", 0.1613, 0.3333, 0.0013], ["Ga", 0.3305, 0.6709, 0.9981], ["Ga", 0.3269, 0.17, 0.9984], ["Ga", 0.4979, 0.5031, 0.9996], ["Ga", 0.6633, 0.8346, 0.0014], ["Ga", 0.5025, 0.0049, 0.9999], ["Ga", 0.6677, 0.3382, 0.9995], ["Ga", 0.8337, 0.6711, 0.0006], ["Ga", 0.8329, 0.1673, 0.0021], ["N", 0.1648, 0.6685, 0.0125], ["N", 0.3333, 0.0049, 0.0108], ["N", 0.1632, 0.1671, 0.0133], ["N", 0.3307, 0.5028, 0.0115], ["N", 0.4971, 0.8356, 0.0129], ["N", 0.4969, 0.3348, 0.0113], ["N", 0.6646, 0.6676, 0.0132], ["N", 0.831, 0.998, 0.0133], ["N", 0.6664, 0.1722, 0.013], ["N", 0.8346, 0.5042, 0.0121], ["N", 0.001, 0.8365, 0.0122], ["N", 0.9982, 0.3333, 0.0149], ["Ga", 0.1667, 0.667, 0.0509], ["Ga", 0.3331, 0.0007, 0.0505], ["Ga", 0.1663, 0.1665, 0.0516], ["Ga", 0.333, 0.501, 0.0509], ["Ga", 0.4991, 0.8333, 0.0514], ["Ga", 0.4993, 0.3332, 0.0508], ["Ga", 0.6665, 0.6667, 0.0517], ["Ga", 0.8336, 0.9997, 0.0518], ["Ga", 0.6666, 0.1676, 0.0516], ["Ga", 0.834, 0.5005, 0.0512], ["Ga", 0.0008, 0.834, 0.0511], ["Ga", 0.0001, 0.3336, 0.0524], ["N", 0.0, 0.5, 0.0643], ["N", 0.1667, 0.8333, 0.0643], ["N", 0.0, 0.0, 0.0643], ["N", 0.1667, 0.3333, 0.0643], ["N", 0.3333, 0.6667, 0.0643], ["N", 0.3333, 0.1667, 0.0643], ["N", 0.5, 0.5, 0.0643], ["N", 0.6667, 0.8333, 0.0643], ["N", 0.5, 0.0, 0.0643], ["N", 0.6667, 0.3333, 0.0643], ["N", 0.8333, 0.6667, 0.0643], ["N", 0.8333, 0.1667, 0.0643], ["Ga", 0.0, 0.5, 0.1031], ["Ga", 0.1667, 0.8333, 0.1031], ["Ga", 0.0, 0.0, 0.1031], ["Ga", 0.1667, 0.3333, 0.1031], ["Ga", 0.3333, 0.6667, 0.1031], ["Ga", 0.3333, 0.1667, 0.1031], ["Ga", 0.5, 0.5, 0.1031], ["Ga", 0.6667, 0.8333, 0.1031], ["Ga", 0.5, 0.0, 0.1031], ["Ga", 0.6667, 0.3333, 0.1031], ["Ga", 0.8333, 0.6667, 0.1031], ["Ga", 0.8333, 0.1667, 0.1031], ["N", 0.1667, 0.6667, 0.1158], ["N", 0.3333, 1.0, 0.1158], ["N", 0.1667, 0.1667, 0.1158], ["N", 0.3333, 0.5, 0.1158], ["N", 0.5, 0.8333, 0.1158], ["N", 0.5, 0.3333, 0.1158], ["N", 0.6667, 0.6667, 0.1158], ["N", 0.8333, 1.0, 0.1158], ["N", 0.6667, 0.1667, 0.1158], ["N", 0.8333, 0.5, 0.1158], ["N", 0.0, 0.8333, 0.1158], ["N", 1.0, 0.3333, 0.1158], ["Ga", 0.1667, 0.6667, 0.1546], ["Ga", 0.3333, 1.0, 0.1546], ["Ga", 0.1667, 0.1667, 0.1546], ["Ga", 0.3333, 0.5, 0.1546], ["Ga", 0.5, 0.8333, 0.1546], ["Ga", 0.5, 0.3333, 0.1546], ["Ga", 0.6667, 0.6667, 0.1546], ["Ga", 0.8333, 1.0, 0.1546], ["Ga", 0.6667, 0.1667, 0.1546], ["Ga", 0.8333, 0.5, 0.1546], ["Ga", 0.0, 0.8333, 0.1546], ["Ga", 1.0, 0.3333, 0.1546], ["N", 0.0, 0.5, 0.1673], ["N", 0.1667, 0.8333, 0.1673], ["N", 0.0, 0.0, 0.1673], ["N", 0.1667, 0.3333, 0.1673], ["N", 0.3333, 0.6667, 0.1673], ["N", 0.3333, 0.1667, 0.1673], ["N", 0.5, 0.5, 0.1673], ["N", 0.6667, 0.8333, 0.1673], ["N", 0.5, 0.0, 0.1673], ["N", 0.6667, 0.3333, 0.1673], ["N", 0.8333, 0.6667, 0.1673], ["N", 0.8333, 0.1667, 0.1673], ["Ga", 0.0, 0.5, 0.2062], ["Ga", 0.1667, 0.8333, 0.2062], ["Ga", 0.0, 0.0, 0.2062], ["Ga", 0.1667, 0.3333, 0.2062], ["Ga", 0.3333, 0.6667, 0.2062], ["Ga", 0.3333, 0.1667, 0.2062], ["Ga", 0.5, 0.5, 0.2062], ["Ga", 0.6667, 0.8333, 0.2062], ["Ga", 0.5, 0.0, 0.2062], ["Ga", 0.6667, 0.3333, 0.2062], ["Ga", 0.8333, 0.6667, 0.2062], ["Ga", 0.8333, 0.1667, 0.2062], ["N", 0.1667, 0.6667, 0.2189], ["N", 0.3333, 1.0, 0.2189], ["N", 0.1667, 0.1667, 0.2189], ["N", 0.3333, 0.5, 0.2189], ["N", 0.5, 0.8333, 0.2189], ["N", 0.5, 0.3333, 0.2189], ["N", 0.6667, 0.6667, 0.2189], ["N", 0.8333, 1.0, 0.2189], ["N", 0.6667, 0.1667, 0.2189], ["N", 0.8333, 0.5, 0.2189], ["N", 0.0, 0.8333, 0.2189], ["N", 1.0, 0.3333, 0.2189], ["H", 0.3333, 1.0, 0.2391], ["H", 0.1667, 0.1667, 0.2391], ["H", 0.3333, 0.5, 0.2391], ["H", 0.5, 0.8333, 0.2391], ["H", 0.6667, 0.6667, 0.2391], ["H", 0.6667, 0.1667, 0.2391], ["H", 0.8333, 0.5, 0.2391], ["H", 0.0, 0.8333, 0.2391], ["H", 1.0, 0.3333, 0.2391], ["Nb", 0.2644, 0.2652, 0.6696], ["O", 0.1125, 0.1999, 0.6453], ["O", 0.7602, 0.4187, 0.8389], ["O", 0.6581, 0.8517, 0.5924], ["Nb", 0.6688, 0.6675, 0.9441], ["O", 0.3811, 0.3809, 0.7555], ["O", 0.1809, 0.9267, 0.7378], ["Nb", 0.2557, 0.7723, 0.9367], ["Nb", 0.3141, 0.2458, 0.7858], ["O", 0.1697, 0.0167, 0.8665], ["O", 0.9079, 0.1309, 0.8758], ["O", 0.9655, 0.2308, 0.6929], ["O", 0.8435, 0.1805, 0.5929], ["O", 0.5402, 0.0151, 0.5936], ["O", 0.1371, 0.6317, 0.918], ["O", 0.7505, 0.5167, 0.7919], ["Si", 0.1852, 0.8224, 0.6219], ["O", 0.6762, 0.7974, 0.9153], ["O", 0.4802, 0.3108, 0.8053], ["O", 0.0187, 0.2702, 0.923], ["O", 0.5241, 0.2167, 0.9166], ["O", 0.9837, 0.5086, 0.592], ["O", 0.8224, 0.3695, 0.6355], ["O", 0.5761, 0.9952, 0.6417], ["O", 0.8186, 0.6989, 0.9642], ["O", 0.1657, 0.828, 0.9621], ["Nb", 0.942, 0.5865, 0.7929], ["O", 0.1854, 0.1556, 0.7046], ["Nb", 0.0605, 0.9453, 0.7662], ["O", 0.2288, 0.9271, 0.9087], ["O", 0.0221, 0.6024, 0.8259], ["O", 0.3717, 0.7051, 0.592], ["O", 0.8508, 0.1682, 0.9664], ["Nb", 0.9991, 0.1753, 0.6135], ["Nb", 0.9574, 0.3658, 0.7576], ["O", 0.9571, 0.2111, 0.7738], ["Nb", 0.8081, 0.1141, 0.6785], ["O", 0.0099, 0.7778, 0.783], ["Nb", 0.5543, 0.5465, 0.6287], ["O", 0.1294, 0.3997, 0.7384], ["O", 0.0101, 0.0159, 0.9627], ["Nb", 0.3516, 0.1342, 0.8943], ["O", 0.3082, 0.4056, 0.6958], ["Nb", 0.7465, 0.0998, 0.845], ["O", 0.984, 0.9823, 0.9108], ["O", 0.6563, 0.8326, 0.9639], ["O", 0.8675, 0.8382, 0.8702], ["Nb", 0.604, 0.1529, 0.7317], ["O", 0.5683, 0.9909, 0.7414], ["O", 0.9761, 0.0029, 0.7929], ["Nb", 0.2344, 0.3178, 0.7306], ["Nb", 0.5127, 0.8343, 0.614], ["Nb", 0.6572, 0.311, 0.802], ["O", 0.0371, 0.5629, 0.7628], ["Nb", 0.608, 0.9426, 0.9391], ["O", 0.8442, 0.1489, 0.64], ["Nb", 0.1351, 0.1659, 0.9427], ["O", 0.7434, 0.0597, 0.9149], ["O", 0.8327, 0.6413, 0.5916], ["O", 0.6455, 0.1459, 0.82], ["O", 0.2873, 0.191, 0.9626], ["O", 0.9216, 0.8894, 0.7392], ["Nb", 0.8914, 0.8501, 0.7017], ["O", 0.6861, 0.3162, 0.5922], ["Nb", 0.9138, 0.5151, 0.8598], ["Nb", 0.6886, 0.3726, 0.9268], ["O", 0.715, 0.5483, 0.6367], ["Nb", 0.8102, 0.9377, 0.8899], ["O", 0.8114, 0.4284, 0.8932], ["O", 0.606, 0.2338, 0.7688], ["O", 0.835, 0.3179, 0.9312], ["O", 0.2534, 0.06, 0.785], ["O", 0.6676, 0.1412, 0.694], ["O", 0.8625, 0.3706, 0.791], ["O", 0.4493, 0.8641, 0.9188], ["O", 0.6752, 0.5354, 0.92], ["O", 0.1241, 0.3093, 0.9646], ["O", 0.813, 0.3025, 0.7348], ["O", 0.6773, 0.9233, 0.8589], ["O", 0.0695, 0.8996, 0.688], ["O", 0.5453, 0.0218, 0.9639], ["O", 0.7176, 0.1903, 0.8732], ["O", 0.135, 0.3204, 0.5937], ["O", 0.2353, 0.9765, 0.6346], ["Si", 0.966, 0.3126, 0.9518], ["O", 0.3494, 0.1561, 0.6709], ["Nb", 0.6932, 0.1973, 0.6196], ["O", 0.9917, 0.0302, 0.5944], ["O", 0.3482, 0.9371, 0.6858], ["Nb", 0.8849, 0.2765, 0.8956], ["O", 0.0079, 0.4616, 0.9654], ["O", 0.5463, 0.7093, 0.6368], ["O", 0.1763, 0.8326, 0.5908], ["O", 0.5114, 0.5031, 0.5934], ["O", 0.4327, 0.2123, 0.8652], ["Nb", 0.4074, 0.0179, 0.6517], ["Nb", 0.8819, 0.5465, 0.6168], ["O", 0.9991, 0.7005, 0.8741], ["O", 0.2527, 0.2127, 0.91], ["O", 0.1522, 0.1588, 0.7539], ["Nb", 0.2544, 0.0146, 0.7063], ["O", 0.403, 0.3998, 0.6462], ["O", 0.5381, 0.1958, 0.6363], ["O", 0.7976, 0.9401, 0.6853], ["O", 0.9091, 0.1558, 0.824], ["O", 0.3328, 0.7021, 0.9625], ["O", 0.1736, 0.2604, 0.8048], ["O", 0.784, 0.6753, 0.6965], ["O", 0.5157, 0.5428, 0.9631], ["Nb", 0.0563, 0.8821, 0.8879], ["O", 0.3275, 0.823, 0.6326], ["Si", 0.0029, 0.1575, 0.7996], ["O", 0.4339, 0.1501, 0.7221], ["O", 0.0398, 0.6956, 0.6338], ["O", 0.9998, 0.4073, 0.8685], ["O", 0.6716, 0.3671, 0.9632]]}, "structure_after_r2scan": {"lattice_angstrom": [[9.567, 5.524, 0.0], [-9.567, 5.524, 0.0], [0.0, 0.0, 50.383]], "sites_fractional": [["Ga", 0.9988, 0.4992, 0.5566], ["Ga", 0.1651, 0.829, 0.5562], ["Ga", 0.9973, 0.997, 0.5572], ["Ga", 0.1649, 0.3344, 0.5574], ["Ga", 0.3356, 0.6692, 0.5562], ["Ga", 0.3348, 0.166, 0.551], ["Ga", 0.5013, 0.5013, 0.5576], ["Ga", 0.6667, 0.8352, 0.5565], ["Ga", 0.5058, 0.0005, 0.5572], ["Ga", 0.6724, 0.3317, 0.5575], ["Ga", 0.8326, 0.6626, 0.5567], ["Ga", 0.8328, 0.1667, 0.5572], ["N", 0.1669, 0.6641, 0.5437], ["N", 0.3352, 0.9987, 0.5445], ["N", 0.1666, 0.1662, 0.5447], ["N", 0.333, 0.4983, 0.5449], ["N", 0.501, 0.8342, 0.5429], ["N", 0.5035, 0.334, 0.5449], ["N", 0.6666, 0.667, 0.5446], ["N", 0.8346, 0.001, 0.5441], ["N", 0.6685, 0.1662, 0.5434], ["N", 0.8327, 0.4979, 0.5431], ["N", 0.9991, 0.8329, 0.5444], ["N", 0.9998, 0.3327, 0.5441], ["Ga", 0.1665, 0.6655, 0.5053], ["Ga", 0.3341, 0.9981, 0.505], ["Ga", 0.1648, 0.1667, 0.505], ["Ga", 0.3332, 0.4999, 0.5058], ["Ga", 0.5004, 0.8336, 0.5051], ["Ga", 0.5029, 0.3355, 0.5052], ["Ga", 0.667, 0.6673, 0.5057], ["Ga", 0.8329, 0.0003, 0.5055], ["Ga", 0.6673, 0.1667, 0.5054], ["Ga", 0.8335, 0.4997, 0.5052], ["Ga", 0.9993, 0.8331, 0.5056], ["Ga", 0.9993, 0.3333, 0.5056], ["N", 0.0, 0.5, 0.4926], ["N", 0.1667, 0.8333, 0.4926], ["N", 0.0, 0.0, 0.4926], ["N", 0.1667, 0.3333, 0.4926], ["N", 0.3333, 0.6667, 0.4926], ["N", 0.3333, 0.1667, 0.4926], ["N", 0.5, 0.5, 0.4926], ["N", 0.6667, 0.8333, 0.4926], ["N", 0.5, 0.0, 0.4926], ["N", 0.6667, 0.3333, 0.4926], ["N", 0.8333, 0.6667, 0.4926], ["N", 0.8333, 0.1667, 0.4926], ["Ga", 0.0, 0.5, 0.4538], ["Ga", 0.1667, 0.8333, 0.4538], ["Ga", 0.0, 0.0, 0.4538], ["Ga", 0.1667, 0.3333, 0.4538], ["Ga", 0.3333, 0.6667, 0.4538], ["Ga", 0.3333, 0.1667, 0.4538], ["Ga", 0.5, 0.5, 0.4538], ["Ga", 0.6667, 0.8333, 0.4538], ["Ga", 0.5, 0.0, 0.4538], ["Ga", 0.6667, 0.3333, 0.4538], ["Ga", 0.8333, 0.6667, 0.4538], ["Ga", 0.8333, 0.1667, 0.4538], ["N", 0.1667, 0.6667, 0.4411], ["N", 0.3333, 1.0, 0.4411], ["N", 0.1667, 0.1667, 0.4411], ["N", 0.3333, 0.5, 0.4411], ["N", 0.5, 0.8333, 0.4411], ["N", 0.5, 0.3333, 0.4411], ["N", 0.6667, 0.6667, 0.4411], ["N", 0.8333, 1.0, 0.4411], ["N", 0.6667, 0.1667, 0.4411], ["N", 0.8333, 0.5, 0.4411], ["N", 0.0, 0.8333, 0.4411], ["N", 1.0, 0.3333, 0.4411], ["Ga", 0.1667, 0.6667, 0.4022], ["Ga", 0.3333, 1.0, 0.4022], ["Ga", 0.1667, 0.1667, 0.4022], ["Ga", 0.3333, 0.5, 0.4022], ["Ga", 0.5, 0.8333, 0.4022], ["Ga", 0.5, 0.3333, 0.4022], ["Ga", 0.6667, 0.6667, 0.4022], ["Ga", 0.8333, 1.0, 0.4022], ["Ga", 0.6667, 0.1667, 0.4022], ["Ga", 0.8333, 0.5, 0.4022], ["Ga", 0.0, 0.8333, 0.4022], ["Ga", 1.0, 0.3333, 0.4022], ["N", 0.0, 0.5, 0.3895], ["N", 0.1667, 0.8333, 0.3895], ["N", 0.0, 0.0, 0.3895], ["N", 0.1667, 0.3333, 0.3895], ["N", 0.3333, 0.6667, 0.3895], ["N", 0.3333, 0.1667, 0.3895], ["N", 0.5, 0.5, 0.3895], ["N", 0.6667, 0.8333, 0.3895], ["N", 0.5, 0.0, 0.3895], ["N", 0.6667, 0.3333, 0.3895], ["N", 0.8333, 0.6667, 0.3895], ["N", 0.8333, 0.1667, 0.3895], ["Ga", 0.0, 0.5, 0.3507], ["Ga", 0.1667, 0.8333, 0.3507], ["Ga", 0.0, 0.0, 0.3507], ["Ga", 0.1667, 0.3333, 0.3507], ["Ga", 0.3333, 0.6667, 0.3507], ["Ga", 0.3333, 0.1667, 0.3507], ["Ga", 0.5, 0.5, 0.3507], ["Ga", 0.6667, 0.8333, 0.3507], ["Ga", 0.5, 0.0, 0.3507], ["Ga", 0.6667, 0.3333, 0.3507], ["Ga", 0.8333, 0.6667, 0.3507], ["Ga", 0.8333, 0.1667, 0.3507], ["N", 0.1667, 0.6667, 0.338], ["N", 0.3333, 1.0, 0.338], ["N", 0.1667, 0.1667, 0.338], ["N", 0.3333, 0.5, 0.338], ["N", 0.5, 0.8333, 0.338], ["N", 0.5, 0.3333, 0.338], ["N", 0.6667, 0.6667, 0.338], ["N", 0.8333, 1.0, 0.338], ["N", 0.6667, 0.1667, 0.338], ["N", 0.8333, 0.5, 0.338], ["N", 0.0, 0.8333, 0.338], ["N", 1.0, 0.3333, 0.338], ["H", 0.3333, 1.0, 0.3177], ["H", 0.1667, 0.1667, 0.3177], ["H", 0.3333, 0.5, 0.3177], ["H", 0.5, 0.8333, 0.3177], ["H", 0.6667, 0.6667, 0.3177], ["H", 0.6667, 0.1667, 0.3177], ["H", 0.8333, 0.5, 0.3177], ["H", 0.0, 0.8333, 0.3177], ["H", 1.0, 0.3333, 0.3177], ["Ga", 0.0016, 0.4953, 0.0004], ["Ga", 0.1642, 0.8281, 0.9991], ["Ga", 0.9974, 0.9988, 0.0002], ["Ga", 0.1616, 0.3301, 0.0017], ["Ga", 0.3306, 0.6673, 0.9991], ["Ga", 0.3267, 0.1664, 0.9986], ["Ga", 0.4982, 0.5007, 0.9999], ["Ga", 0.663, 0.8314, 0.0012], ["Ga", 0.5028, 0.0014, 0.9998], ["Ga", 0.667, 0.3347, 0.9992], ["Ga", 0.8343, 0.6689, 0.001], ["Ga", 0.8325, 0.164, 0.0026], ["N", 0.1646, 0.6636, 0.0133], ["N", 0.3331, 0.0011, 0.0107], ["N", 0.1636, 0.1644, 0.0136], ["N", 0.3312, 0.4993, 0.0119], ["N", 0.4979, 0.8334, 0.0131], ["N", 0.4971, 0.3321, 0.0114], ["N", 0.665, 0.6654, 0.0133], ["N", 0.8305, 0.9947, 0.0135], ["N", 0.6659, 0.1694, 0.013], ["N", 0.8341, 0.5009, 0.0119], ["N", 0.0012, 0.8342, 0.0126], ["N", 0.9984, 0.3301, 0.0151], ["Ga", 0.1666, 0.6662, 0.0514], ["Ga", 0.3333, 0.0003, 0.0505], ["Ga", 0.1663, 0.1663, 0.0517], ["Ga", 0.333, 0.5005, 0.0511], ["Ga", 0.4994, 0.8333, 0.0515], ["Ga", 0.4993, 0.3329, 0.0508], ["Ga", 0.6664, 0.6666, 0.0517], ["Ga", 0.8333, 0.999, 0.0518], ["Ga", 0.6663, 0.1673, 0.0515], ["Ga", 0.8338, 0.5, 0.0511], ["Ga", 0.0007, 0.8338, 0.0513], ["Ga", 0.0002, 0.3334, 0.0526], ["N", 0.0, 0.5, 0.0643], ["N", 0.1667, 0.8333, 0.0643], ["N", 0.0, 0.0, 0.0643], ["N", 0.1667, 0.3333, 0.0643], ["N", 0.3333, 0.6667, 0.0643], ["N", 0.3333, 0.1667, 0.0643], ["N", 0.5, 0.5, 0.0643], ["N", 0.6667, 0.8333, 0.0643], ["N", 0.5, 0.0, 0.0643], ["N", 0.6667, 0.3333, 0.0643], ["N", 0.8333, 0.6667, 0.0643], ["N", 0.8333, 0.1667, 0.0643], ["Ga", 0.0, 0.5, 0.1031], ["Ga", 0.1667, 0.8333, 0.1031], ["Ga", 0.0, 0.0, 0.1031], ["Ga", 0.1667, 0.3333, 0.1031], ["Ga", 0.3333, 0.6667, 0.1031], ["Ga", 0.3333, 0.1667, 0.1031], ["Ga", 0.5, 0.5, 0.1031], ["Ga", 0.6667, 0.8333, 0.1031], ["Ga", 0.5, 0.0, 0.1031], ["Ga", 0.6667, 0.3333, 0.1031], ["Ga", 0.8333, 0.6667, 0.1031], ["Ga", 0.8333, 0.1667, 0.1031], ["N", 0.1667, 0.6667, 0.1158], ["N", 0.3333, 1.0, 0.1158], ["N", 0.1667, 0.1667, 0.1158], ["N", 0.3333, 0.5, 0.1158], ["N", 0.5, 0.8333, 0.1158], ["N", 0.5, 0.3333, 0.1158], ["N", 0.6667, 0.6667, 0.1158], ["N", 0.8333, 1.0, 0.1158], ["N", 0.6667, 0.1667, 0.1158], ["N", 0.8333, 0.5, 0.1158], ["N", 0.0, 0.8333, 0.1158], ["N", 1.0, 0.3333, 0.1158], ["Ga", 0.1667, 0.6667, 0.1546], ["Ga", 0.3333, 1.0, 0.1546], ["Ga", 0.1667, 0.1667, 0.1546], ["Ga", 0.3333, 0.5, 0.1546], ["Ga", 0.5, 0.8333, 0.1546], ["Ga", 0.5, 0.3333, 0.1546], ["Ga", 0.6667, 0.6667, 0.1546], ["Ga", 0.8333, 1.0, 0.1546], ["Ga", 0.6667, 0.1667, 0.1546], ["Ga", 0.8333, 0.5, 0.1546], ["Ga", 0.0, 0.8333, 0.1546], ["Ga", 1.0, 0.3333, 0.1546], ["N", 0.0, 0.5, 0.1673], ["N", 0.1667, 0.8333, 0.1673], ["N", 0.0, 0.0, 0.1673], ["N", 0.1667, 0.3333, 0.1673], ["N", 0.3333, 0.6667, 0.1673], ["N", 0.3333, 0.1667, 0.1673], ["N", 0.5, 0.5, 0.1673], ["N", 0.6667, 0.8333, 0.1673], ["N", 0.5, 0.0, 0.1673], ["N", 0.6667, 0.3333, 0.1673], ["N", 0.8333, 0.6667, 0.1673], ["N", 0.8333, 0.1667, 0.1673], ["Ga", 0.0, 0.5, 0.2062], ["Ga", 0.1667, 0.8333, 0.2062], ["Ga", 0.0, 0.0, 0.2062], ["Ga", 0.1667, 0.3333, 0.2062], ["Ga", 0.3333, 0.6667, 0.2062], ["Ga", 0.3333, 0.1667, 0.2062], ["Ga", 0.5, 0.5, 0.2062], ["Ga", 0.6667, 0.8333, 0.2062], ["Ga", 0.5, 0.0, 0.2062], ["Ga", 0.6667, 0.3333, 0.2062], ["Ga", 0.8333, 0.6667, 0.2062], ["Ga", 0.8333, 0.1667, 0.2062], ["N", 0.1667, 0.6667, 0.2189], ["N", 0.3333, 1.0, 0.2189], ["N", 0.1667, 0.1667, 0.2189], ["N", 0.3333, 0.5, 0.2189], ["N", 0.5, 0.8333, 0.2189], ["N", 0.5, 0.3333, 0.2189], ["N", 0.6667, 0.6667, 0.2189], ["N", 0.8333, 1.0, 0.2189], ["N", 0.6667, 0.1667, 0.2189], ["N", 0.8333, 0.5, 0.2189], ["N", 0.0, 0.8333, 0.2189], ["N", 1.0, 0.3333, 0.2189], ["H", 0.3333, 1.0, 0.2391], ["H", 0.1667, 0.1667, 0.2391], ["H", 0.3333, 0.5, 0.2391], ["H", 0.5, 0.8333, 0.2391], ["H", 0.6667, 0.6667, 0.2391], ["H", 0.6667, 0.1667, 0.2391], ["H", 0.8333, 0.5, 0.2391], ["H", 0.0, 0.8333, 0.2391], ["H", 1.0, 0.3333, 0.2391], ["Nb", 0.254, 0.2564, 0.6737], ["O", 0.1152, 0.1729, 0.6431], ["O", 0.7997, 0.4263, 0.8395], ["O", 0.6548, 0.8469, 0.5926], ["Nb", 0.6698, 0.658, 0.9442], ["O", 0.4448, 0.3908, 0.7609], ["O", 0.2595, 0.952, 0.7411], ["Nb", 0.2478, 0.7496, 0.9378], ["Nb", 0.3679, 0.2524, 0.7906], ["O", 0.2218, 0.0201, 0.8687], ["O", 0.9213, 0.1244, 0.8767], ["O", 0.0724, 0.2621, 0.6871], ["O", 0.8365, 0.1676, 0.5942], ["O", 0.5328, 0.0072, 0.5929], ["O", 0.1354, 0.6044, 0.9193], ["O", 0.8253, 0.5314, 0.7921], ["Si", 0.1703, 0.8056, 0.6223], ["O", 0.6872, 0.7909, 0.9153], ["O", 0.5405, 0.322, 0.8087], ["O", 0.0177, 0.255, 0.9241], ["O", 0.5323, 0.2105, 0.9125], ["O", 0.9786, 0.4968, 0.5925], ["O", 0.8123, 0.3504, 0.6371], ["O", 0.5781, 0.9932, 0.6399], ["O", 0.8179, 0.6902, 0.9645], ["O", 0.1522, 0.7943, 0.964], ["Nb", 0.014, 0.5918, 0.7964], ["O", 0.2212, 0.1541, 0.71], ["Nb", 0.1334, 0.9508, 0.7704], ["O", 0.2036, 0.89, 0.9148], ["O", 0.0712, 0.6027, 0.8312], ["O", 0.3662, 0.6988, 0.5917], ["O", 0.8505, 0.1594, 0.9671], ["Nb", 0.0054, 0.1617, 0.6136], ["Nb", 0.0196, 0.3657, 0.7623], ["O", 0.0094, 0.2027, 0.7767], ["Nb", 0.889, 0.1375, 0.6794], ["O", 0.0946, 0.7844, 0.7863], ["Nb", 0.5346, 0.5274, 0.6293], ["O", 0.19, 0.3953, 0.7426], ["O", 0.007, 0.0085, 0.9634], ["Nb", 0.3717, 0.1759, 0.8895], ["O", 0.358, 0.402, 0.6993], ["Nb", 0.7808, 0.0946, 0.8448], ["O", 0.0032, 0.9849, 0.9114], ["O", 0.6544, 0.8232, 0.9638], ["O", 0.8896, 0.838, 0.8715], ["Nb", 0.6687, 0.1809, 0.7325], ["O", 0.6209, 0.0167, 0.7425], ["O", 0.0376, 0.9985, 0.7965], ["Nb", 0.3035, 0.3256, 0.7348], ["Nb", 0.5075, 0.8266, 0.6137], ["Nb", 0.7151, 0.3268, 0.8028], ["O", 0.1179, 0.5635, 0.7689], ["Nb", 0.6067, 0.9327, 0.9389], ["O", 0.8574, 0.1388, 0.6418], ["Nb", 0.1337, 0.1548, 0.9428], ["O", 0.7452, 0.0493, 0.9145], ["O", 0.8229, 0.6279, 0.5919], ["O", 0.6961, 0.1559, 0.8187], ["O", 0.2851, 0.1784, 0.9628], ["O", 0.9886, 0.8895, 0.7443], ["Nb", 0.949, 0.8574, 0.7071], ["O", 0.6944, 0.3189, 0.5932], ["Nb", 0.9442, 0.5174, 0.8629], ["Nb", 0.6911, 0.3636, 0.9264], ["O", 0.6946, 0.5253, 0.6364], ["Nb", 0.8215, 0.9291, 0.8903], ["O", 0.8196, 0.4192, 0.8935], ["O", 0.6659, 0.26, 0.7682], ["O", 0.8363, 0.3074, 0.9317], ["O", 0.3177, 0.0682, 0.7914], ["O", 0.7614, 0.1681, 0.6968], ["O", 0.9242, 0.3736, 0.7946], ["O", 0.4455, 0.8469, 0.9198], ["O", 0.6792, 0.5263, 0.9202], ["O", 0.1243, 0.3002, 0.9652], ["O", 0.882, 0.3161, 0.7383], ["O", 0.6973, 0.9169, 0.8586], ["O", 0.1218, 0.8915, 0.694], ["O", 0.5458, 0.0124, 0.9638], ["O", 0.7329, 0.1823, 0.8715], ["O", 0.1339, 0.3109, 0.5937], ["O", 0.2123, 0.9553, 0.6361], ["Si", 0.9683, 0.3024, 0.9527], ["O", 0.3405, 0.1445, 0.6702], ["Nb", 0.6937, 0.1831, 0.6198], ["O", 0.9897, 0.0151, 0.5938], ["O", 0.3979, 0.9577, 0.6842], ["Nb", 0.8858, 0.2643, 0.8967], ["O", 0.0062, 0.4509, 0.966], ["O", 0.5335, 0.6956, 0.6361], ["O", 0.1608, 0.8196, 0.5913], ["O", 0.4946, 0.487, 0.5938], ["O", 0.4475, 0.3027, 0.8662], ["Nb", 0.3989, 0.0146, 0.6491], ["Nb", 0.8657, 0.5251, 0.6161], ["O", 0.0157, 0.6992, 0.8776], ["O", 0.2609, 0.2171, 0.9108], ["O", 0.2212, 0.1668, 0.7593], ["Nb", 0.3119, 0.0312, 0.7081], ["O", 0.3816, 0.3895, 0.648], ["O", 0.5272, 0.1853, 0.6331], ["O", 0.8757, 0.9699, 0.6902], ["O", 0.948, 0.1377, 0.826], ["O", 0.3343, 0.6884, 0.9635], ["O", 0.2212, 0.2574, 0.8096], ["O", 0.8307, 0.6851, 0.7019], ["O", 0.517, 0.534, 0.9633], ["Nb", 0.0817, 0.885, 0.89], ["O", 0.3212, 0.8175, 0.6318], ["Si", 0.0531, 0.149, 0.803], ["O", 0.4992, 0.1749, 0.7196], ["O", 0.0262, 0.6736, 0.6336], ["O", 0.0176, 0.3996, 0.8722], ["O", 0.6634, 0.3493, 0.9625]]}, "definitions": "The barrier for holes is the channel's valence edge less the insulator's, and that for electrons is the insulator's conduction edge less the channel's. By our own rule, the glass's valence edge passes over one filled level for every 20 anions, which in oxides usually puts it 0.2 to 0.7 eV under the highest, and with nitrogen can put it further. Its conduction edge passes over up to as many empty levels that are spread over fewer than ten atoms.", "run_times": ["r²SCAN and HSE06 on the channel's crystal (4 atoms): 11 s on 16 vCPUs (Intel Xeon).", "melt, quench and vibrations of the glass with PET-MAD, 6 runs (100 atoms): 766 to 1,734 s each on 4 vCPUs (AMD EPYC, Intel Xeon).", "r²SCAN relaxation of the glass in the DFT code, 6 runs (100 atoms): 225 to 1,044 s each on 16 vCPUs (AMD EPYC, Intel Xeon).", "levels of the glass in the DFT code, once with HSE06 and twice with dielectric-dependent PBE0, 6 runs (100 atoms): 267 to 774 s each on 16 vCPUs (AMD EPYC, Intel Xeon).", "melt and quench of the insulator on the channel with PET-MAD, 10 runs (284 atoms): 726 to 4,429 s each on 16 vCPUs (AMD EPYC, Intel Xeon).", "r²SCAN relaxation of the stack in the DFT code, 10 runs (374 atoms): 495 to 721 s each on 16 vCPUs (AMD EPYC)."]}